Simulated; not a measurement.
{"formula": "Cs2CO3", "space_group": "Pnma", "property": "elastic stiffness", "method": {"name": "r²SCAN, from the stresses under strains of about 1% with the atoms relaxed, at 0 K", "program": "dft", "known_error": "In our tests of r²SCAN on semiconductors and insulators without moments, the bulk modulus was typically 6% from the measured one (167 crystals), and the shear modulus 4%, mostly too high (57)."}, "notes": ["The constants are the independent ones, in Voigt's notation, with x along a and y in the plane of a and b.", "The remaining notes are on the crystal's structure and ground state.", "The gap in r²SCAN is typically 20 to 30% too narrow, by our tests."], "values": {"bulk_modulus_GPa": null, "shear_modulus_GPa": null, "young_modulus_GPa": null, "poisson_ratio": null, "elastically_stable": false, "elastic_constants_GPa": {"C11": 25.0, "C12": 18.9, "C13": 18.7, "C22": 53.3, "C23": 19.5, "C33": 37.4, "C44": 15.1, "C55": 4.4, "C66": -7.2}, "density_g_per_cm3": 4.12}, "measured": ["Measured on Cs2CO3 (P21/c): density 4.24 g/cm³.", "Measured on Cs2CO3 (monoclinic, P21/c): density 4.24 g/cm³ (298 K)."], "structure": {"cell": {"a": 8.045, "b": 6.225, "c": 10.48}, "sites": [["Cs", "4c", 0.0167, 0.25, 0.2172], ["Cs", "4c", 0.1707, 0.25, 0.5846], ["C", "4c", 0.269, 0.25, 0.9182], ["O", "4c", 0.3109, 0.25, 0.0377], ["O", "8d", 0.2496, 0.5698, 0.3586]], "relaxed_in": "r²SCAN", "starting_structure": "a calculated one from the Materials Cloud three-dimensional crystals database, as copied in the data set Massive Atomic Diversity"}, "ground_state": {"method": "r²SCAN", "program": "dft", "energy_above_hull_meV_per_atom": 0, "magnetic_order": "none"}, "notes_on_the_results": {"notes": ["The crystal is mechanically unstable, and has no moduli: the strain ε₆ lowers its energy."]}, "run_times": {"this_property": ["r²SCAN relaxation in a fixed cell for the elastic constants, 7 runs (24 atoms, 36 k-points): from 14 s (5 steps) to 21 s (6 steps) on 16 vCPUs (AMD EPYC), summing to 2.1 min."]}}